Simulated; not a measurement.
{"formula": "Sr3ZnNiO6", "space_group": "R-3c", "property": "band gap under pressure", "method": {"name": "r²SCAN+U (U = 2.4 eV on Ni), from cells of slightly less and more volume with the shape and atoms relaxed, at 0 K", "program": "dft", "known_error": "In our tests of r²SCAN on nine mostly stiff crystals without moments, the gap's dE/d ln V was on average 1.0 eV from the measured one and its dE/dP 7 meV per GPa, though a soft crystal's error per GPa can be many times that."}, "notes": ["The remaining notes are on the crystal's structure and ground state.", "In a compound of low-spin Fe, Co or Ni without moments, the gap in r²SCAN+U can be too wide as well as too narrow."], "caution": "Some of these results are doubtful; see the notes after them.", "structure": {"cell": {"a": 9.498, "c": 10.833}, "sites": [["Sr", "18e", 0.3652, 0, 0.25], ["Zn", "6a", 0, 0, 0.25], ["Ni", "6b", 0, 0, 0], ["O", "36f", 0.0196, 0.1675, 0.3926]], "relaxed_in": "r²SCAN+U (U = 2.4 eV on Ni)", "starting_structure": "a guess, made by putting other elements into another crystal's structure, and relaxing or resizing it with learned potentials"}, "values": {"gap_slope_with_pressure_meV_per_GPa": 5.2, "gap_slope_with_log_volume_eV": -0.67, "least_direct_gap_slope_with_log_volume_eV": -1.02, "hydrostatic_bulk_modulus_GPa": 128}, "ground_state": {"method": "r²SCAN+U", "program": "dft", "energy_above_hull_meV_per_atom": 0, "band_gap_eV": 1.86, "magnetic_order": "none"}, "notes_on_the_results": {"notes": ["With 2% less and more volume (steps of 0.02 in ln V), and the shape and atoms relaxed, the pressure changes by +2.66 and −2.44 GPa, which is a bulk modulus of 128 GPa. Each 1% of volume changes a by 0.35% and c by 0.30%.", "The r²SCAN+U gap changes by +12 meV when squeezed and by −15 meV when stretched, so dE/d ln V is −0.67 eV and dE/dP is 5.2 meV per GPa.", "The least direct gap changes by +20 meV when squeezed and by −21 meV when stretched, so its dE/d ln V is −1.02 eV and its dE/dP is 8.0 meV per GPa.", "A slope of under 1 eV in the volume is within the method's error, so even its sign is unsure."]}, "run_times": {"this_property": ["r²SCAN+U relaxation in a fixed cell, 5 runs (22 atoms, 128 k-points): from 9 s (1 step) to 18 s (3 steps) on 16 vCPUs (AMD EPYC), summing to 59 s.", "r²SCAN+U single point with band energies, 3 runs (22 atoms, 128 k-points, bands at 24 k-points): 8 to 12 s each on 16 vCPUs (AMD EPYC), summing to 30 s.", "Together these used 24 vCPU-minutes."]}}